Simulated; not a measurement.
{"formula": "C7H12ClNO6", "space_group": "P-1", "property": "orbital make-up of the electronic states", "method": {"name": "r²SCAN+rVV10, with Löwdin's projections of the states", "program": "our DFT code", "known_error": "In our tests on 61 crystals, our DFT code and VASP agreed within 0.05 eV on a centre and 1 point on a share nine times in ten, but another choice of orbitals often changes a share by 10 to 60% of itself, and typically moves a centre by 0.1 eV, or by 0.3 for an early metal's d and 0.7 for a metal's p."}, "notes": ["Our DFT code projects the states on free atoms' orbitals, made orthogonal by Löwdin's method, and our own script averages over energy, so counts and shares are approximate.", "A shell's centre is the mean energy of the middle 80% of its filled states, over all its element's atoms, and its marks are the means around their 10% and 90% points. Its count includes its share of the bonds, so a formally empty shell has one too.", "Energies are from the valence-band top, and states are counted down to −12 eV. A shell may have gaps between its marks, so its centre is a mean and needn't be a level. Weight in a distant band can pull a mark far out, and the centre too.", "The shares of the highest filled and the lowest empty state are means over any states that are degenerate with them. Those within 0.3 eV can differ, since a flatter band nearby can outweigh that state.", "The rest of the states lies in shells that aren't named, such as most elements' outer s, or in no orbital, as between the atoms.", "The remaining notes are on the crystal's structure and ground state.", "In a crystal of molecules, the gap in r²SCAN+rVV10 was typically 35 to 45% narrower than by G₀W₀ in our tests."], "caution": "Some of these results are doubtful; see the notes after them.", "values": {"filled_shells": {"C 2p": {"electrons_per_atom": 2.5, "centre_eV": -5.34, "lower_mark_eV": -10.1, "upper_mark_eV": -0.6}, "H 1s": {"electrons_per_atom": 0.4, "centre_eV": -7.47, "lower_mark_eV": -10.0, "upper_mark_eV": -4.1}, "O 2p": {"electrons_per_atom": 4.8, "centre_eV": -4.79, "lower_mark_eV": -9.0, "upper_mark_eV": -1.7}, "N 2p": {"electrons_per_atom": 3.9, "centre_eV": -8.05, "lower_mark_eV": -9.6, "upper_mark_eV": -4.5}, "Cl 3p": {"electrons_per_atom": 5.6, "centre_eV": -1.58, "lower_mark_eV": -2.6, "upper_mark_eV": -1.2}}, "shares_within_0.3_eV_of_the_valence_band_top_percent": {"C 2p": 68, "O 2p": 27, "H 1s": 1, "Cl 3p": 1, "N 2p": 1, "the rest": 1}, "shares_within_0.3_eV_of_the_conduction_band_bottom_percent": {"C 2p": 73, "O 2p": 22, "the rest": 4}, "shares_of_the_highest_filled_state_percent": {"C 2p": 68, "O 2p": 26, "Cl 3p": 3, "H 1s": 1, "N 2p": 1, "the rest": 1}, "shares_of_the_lowest_empty_state_percent": {"C 2p": 75, "O 2p": 20, "H 1s": 1, "the rest": 4}}, "structure": {"cell": {"a": 5.783, "b": 7.87, "c": 10.686, "alpha": 97.6, "beta": 95.21, "gamma": 94.48}, "sites": [["C", "2i", 0.0371, 0.2287, 0.0005], ["C", "2i", 0.077, 0.6263, 0.7621], ["C", "2i", 0.0949, 0.1535, 0.8769], ["C", "2i", 0.1157, 0.2758, 0.2279], ["C", "2i", 0.1736, 0.2067, 0.1117], ["C", "2i", 0.1591, 0.6751, 0.9891], ["C", "2i", 0.2149, 0.6031, 0.8704], ["H", "2i", 0.0176, 0.8497, 0.3938], ["H", "2i", 0.1312, 0.7162, 0.4637], ["H", "2i", 0.1502, 0.2285, 0.4153], ["H", "2i", 0.2481, 0.488, 0.6448], ["H", "2i", 0.2355, 0.7025, 0.1668], ["H", "2i", 0.3245, 0.1338, 0.104], ["H", "2i", 0.3465, 0.377, 0.3816], ["H", "2i", 0.3131, 0.0282, 0.7887], ["H", "2i", 0.2823, 0.9324, 0.5829], ["H", "2i", 0.373, 0.1676, 0.3351], ["H", "2i", 0.3635, 0.5273, 0.8649], ["H", "2i", 0.4569, 0.0959, 0.6346], ["O", "2i", 0.0255, 0.833, 0.2235], ["O", "2i", 0.0548, 0.8218, 0.4796], ["O", "2i", 0.114, 0.5597, 0.6442], ["O", "2i", 0.2818, 0.0684, 0.8781], ["O", "2i", 0.2955, 0.646, 0.0899], ["O", "2i", 0.4071, 0.9789, 0.6508], ["N", "2i", 0.2543, 0.2597, 0.3453], ["Cl", "2i", 0.4746, 0.6444, 0.3792]], "relaxed_in": "r²SCAN+rVV10", "starting_structure": "a measured one from the Crystallography Open Database"}, "ground_state": {"method": "r²SCAN+rVV10", "program": "our DFT code", "energy_above_hull_meV_per_atom": 110, "magnetic_order": "none"}, "notes_on_the_results": {"notes": ["What a shell has below the lowest energy that is counted, as in the 2s bands of N, O and F, is left out, so its count can be short. That limit may run through a band here, so the marks and centres of C 2p may depend on it.", "The remaining notes are on the crystal's structure and ground state.", "Its volume ends 7% smaller than in the measured structure from which it began. The calculation leaves out thermal and zero-point expansion."]}, "run_times": {"this_property": ["Our DFT code, r²SCAN+rVV10 single point with density of states (54 atoms, 60 k-points, 420-point k-mesh for the density of states): 1.7 min on 16 vCPUs (AMD EPYC)."]}}